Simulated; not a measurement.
{"formula": "CaTiO3", "space_group": "P2_1/c", "property": "lattice thermal conductivity", "of": {"temperature_K": 300}, "method": {"name": "the phonons' Boltzmann equation with three-phonon, four-phonon and isotope scattering, and wave-like tunnelling between branches, on forces from r²SCAN", "program": "The DFT code, phono3py 4.13 and FourPhonon 1.3, with our own scripts for the force constants", "known_error": "In our test of r²SCAN near 300 K on 44 crystals that are bonded in three dimensions, it lay typically 13% above single crystals' measured values and 50% above polycrystals', and one in ten was off by a factor of 2."}, "notes": ["The crystal is taken as perfectly ordered, and any mixing of its elements on one kind of site, as in a solid solution, would usually lower the conductivity, and greatly if their masses differ widely.", "The conductivity is a mean over directions, for the perfect lattice as it is at 0 K, whether or not that survives to this temperature.", "The force constants were fitted to the forces in 70 randomly displaced supercells, with Born charges found by perturbation theory with r²SCAN.", "The strongest bonds set the cubic forces' share, which says little of a loosely held atom.", "The carriers' medians are weighted by the heat that each mode carries, and that of the free path needn't be the product of the other two. These medians follow whichever modes still carry the heat, so more scattering can raise them.", "Branches are counted from the lowest at each wavevector.", "The phonons' mesh has 343 wavevectors, and a listed mode's share of the heat is that of all its equivalent wavevectors together. The modes nearest Γ also stand for the longer waves that the mesh misses, so their shares, and those of the lowest frequencies, depend on the mesh.", "Tunnelling between branches is in the conductivity, and is left out of the shares of the heat and of the medians.", "An element's sites are numbered in the order in which the structure lists them.", "Wavevectors q are in the reciprocal axes of the conventional cell.", "The remaining notes are on the crystal's structure and ground state.", "In a wide-gap oxide of Ti, V, Nb, Ta, Mo or W, the gap in r²SCAN is typically 0 to 15% below the measured edge of absorption, by our tests."], "structure": {"cell": {"a": 6.336, "b": 6.02, "c": 7.877, "beta": 121.11}, "sites": [["Ca", "4e", 0.0985, 0.0967, 0.3451], ["Ti", "4e", 0.4033, 0.6272, 0.6082], ["O", "4e", 0.1033, 0.7375, 0.9935], ["O", "4e", 0.2871, 0.0679, 0.89], ["O", "4e", 0.443, 0.0525, 0.305]], "relaxed_in": "r²SCAN", "starting_structure": "a calculated one from the Open Quantum Materials Database"}, "values": {"conductivity_W_per_m_K": 4.3, "conductivity_by_axis_W_per_m_K": {"a": 4.7, "b": 4.6, "c": 4.0}, "principal_conductivities_W_per_m_K": [3.5, 4.6, 4.7], "isotopically_pure_conductivity_W_per_m_K": 4.3, "conductivity_in_100_nm_grains_W_per_m_K": 3.3, "conductivity_by_axis_within_one_100_nm_grain_W_per_m_K": {"a": 3.5, "b": 3.6, "c": 3.2}, "frequency_below_which_heat_is_carried_in_100_nm_grains_cm-1": {"50%": 82, "90%": 283}, "percent_of_heat_by_the_lowest_three_branches_in_100_nm_grains": 59, "lattice_thermal_diffusivity_mm2_per_s": 1.8, "isochoric_heat_capacity_MJ_per_m3_K": 2.44, "heat_carriers": {"median_free_path_nm": 23, "median_speed_km_per_s": 3.4, "median_lifetime_ps": 5.7, "percent_of_heat_capacity_that_carries_half_the_heat": 0.7}, "frequency_below_which_heat_is_carried_cm-1": {"50%": 70, "90%": 228}, "percent_of_heat_by_frequency_cm-1": {"0 to 50": 30, "50 to 100": 37, "100 to 150": 13, "150 to 200": 6, "200 to 250": 4, "250 to 300": 2, "300 to 350": 1, "350 to 400": 1, "over 400": 4}, "percent_of_heat_by_branch": {"1": 21, "2": 26, "3": 21, "4": 4, "5": 3, "6": 2, "7 to 60": 22}, "modes_that_carry_the_most_heat": [{"branch": 2, "at": "q = (0, 1/7, 0)", "equivalent_wavevectors": 2, "frequency_cm-1": 32, "speed_km_per_s": 4.1, "lifetime_ps": 37, "percent_of_heat": 3.2}, {"branch": 3, "at": "q = (1/7, 0, −1/7)", "equivalent_wavevectors": 2, "frequency_cm-1": 61, "speed_km_per_s": 7.4, "lifetime_ps": 10, "percent_of_heat": 2.7}, {"branch": 3, "at": "q = (1/7, 0, 0)", "equivalent_wavevectors": 2, "frequency_cm-1": 57, "speed_km_per_s": 6.5, "lifetime_ps": 13, "percent_of_heat": 2.6}, {"branch": 2, "at": "q = (1/7, 0, 0)", "equivalent_wavevectors": 2, "frequency_cm-1": 37, "speed_km_per_s": 4.1, "lifetime_ps": 31, "percent_of_heat": 2.4}, {"branch": 2, "at": "q = (0, 1/7, 1/7)", "equivalent_wavevectors": 4, "frequency_cm-1": 39, "speed_km_per_s": 4.0, "lifetime_ps": 19, "percent_of_heat": 2.4}, {"branch": 3, "at": "q = (0, 1/7, 0)", "equivalent_wavevectors": 2, "frequency_cm-1": 58, "speed_km_per_s": 7.1, "lifetime_ps": 9.3, "percent_of_heat": 2.4}, {"branch": 3, "at": "q = (0, 0, 1/7)", "equivalent_wavevectors": 2, "frequency_cm-1": 39, "speed_km_per_s": 5.4, "lifetime_ps": 19, "percent_of_heat": 2.2}, {"branch": 1, "at": "q = (0, 0, 1/7)", "equivalent_wavevectors": 2, "frequency_cm-1": 23, "speed_km_per_s": 3.5, "lifetime_ps": 40, "percent_of_heat": 2.1}], "heat_capacity_weighted_anharmonic_linewidth_percent_of_frequency": 2.7, "cubic_forces_at_classical_thermal_displacements_percent_of_harmonic": 14, "four_phonon_percent_of_heat_carrying_phonons_scattering": 7, "tunnelling_percent_of_conductivity": 15}, "measured": ["Measured on CaTiO3 (Pnma): thermal conductivity 0.0473 W/(cm K) (317.8 K).", "Measured on CaTiO3 (Pnma): thermal conductivity 4 W/(m K) (295 K).", "Measured on CaTiO3 (Pnma): thermal conductivity 4.06 W/(m K) (polycrystal, 95.2% dense, 320 K, less the electrons' part, laser flash).", "Measured on CaTiO3 (Pnma): thermal conductivity 0.0439 W/(cm K) (335.2 K).", "Measured on CaTiO3 (Pnma): thermal conductivity 4.7 W/(m K) (ceramic, 298 K, 2.2% porosity)."], "ground_state": {"method": "r²SCAN", "program": "dft", "energy_above_hull_meV_per_atom": 93, "magnetic_order": "none"}, "notes_on_the_results": {"notes": ["The direction of the lowest principal value lies 7° from the normal to a and b.", "The conductivity would be 7% higher without four-phonon scattering, and unchanged in the relaxation-time approximation.", "Our own correction for the longest sound waves, which phono3py's mesh samples poorly, gives 14% of the conductivity.", "The grains' walls are taken to scatter every phonon. The conductivity in grains includes 0.65 W/(m K) of tunnelling, which was calculated again with the walls' scattering added to the modes' widths. The values by axis within one grain include tunnelling.", "Tunnelling isn't calculated again for the mean values without four-phonon scattering and with one isotope of each element, but is held at 0.65 W/(m K).", "By the fitted force constants, the lowest optical mode at Γ is 107 cm⁻¹, moving the atoms mostly along c, with 55% of its kinetic energy on Ca, 34% on O (15% on O3 and 13% on O2) and 10% on Ti; and the lowest mode of the waves that double the cell, at q = (0, 0, 1/2), is 64 cm⁻¹, with 39% of its kinetic energy on O (17% on O3 and 12% on O1), 33% on Ca and 28% on Ti. A mode can be low because its atoms are heavy, so these shares needn't show which atom is held most loosely.", "A separate calculation of its harmonic spectrum, by frozen waves, found no imaginary mode at its own wavevectors.", "The remaining notes are on the crystal's structure and ground state.", "The crystal lies 93 meV per atom above another structure of this formula, a measured one (COD 1567488) in space group Pnma."]}, "run_times": {"this_property": ["Drawing of randomly displaced supercells: 2 s on 4 vCPUs (AMD EPYC).", "r²SCAN single point, 58 runs: from 5 s (100 atoms, 2 k-points) to 35 s (100 atoms, 2×2×2 k-mesh) on 16 vCPUs, summing to 13 min.", "r²SCAN single point, 16 runs: from 21 s to 29 s (both of those: 60 atoms, 4 k-points) on 4 vCPUs (Intel Xeon), summing to 6.6 min.", "r²SCAN DFPT permittivity and Born charges with their ground state (20 atoms, 36 k-points, further k-points of its own for the field's response): 8 s on 16 vCPUs (AMD EPYC).", "phono3py and FourPhonon, phonon Boltzmann transport with three-phonon scattering and randomly sampled four-phonon processes, after a fit of force constants to given forces (20 atoms, 343 three-phonon q-points): 7.9 min on 16 vCPUs (AMD EPYC).", "Together these used 6.0 vCPU-hours."]}}